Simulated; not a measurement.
{"formula": "Fe3Ni3Si2", "space_group": "Pmmm", "property": "altermagnetism and spin splitting", "method": {"name": "r²SCAN", "program": "dft", "known_error": "Its classing of a given order agreed with a second analysis for all 137 antiferromagnets in our tests, so it is as sure as the calculated order and structure."}, "notes": ["In the calculated order, spins are parallel out to 3.49 Å, and opposed in all of the Fe2–Fe2 pairs at 3.53 Å and in none of the Fe1–Fe1 pairs at 3.65 Å. An element's sites are numbered as they come in the structure. The real crystal's pattern can be another.", "The remaining notes are on the crystal's structure and ground state.", "r²SCAN puts the magnetic metals Cr, Fe and Co too low in energy beside many of their compounds, so one that has been made can seem unstable, most of all where that element is among its competing phases.", "r²SCAN can give a metal moments that are too large, or that the real one lacks, and can choose the wrong order."], "caution": "The crystal's structure or ground state is in some doubt; see the notes after the results.", "values": {"is_altermagnet": false, "largest_spin_moment_within_a_sphere_μB": 2.59}, "structure": {"cell": {"a": 3.436, "b": 3.648, "c": 7.02}, "sites": [["Fe", "1a", 0, 0, 0], ["Fe", "2s", 0.5, 0, 0.2488], ["Ni", "1c", 0, 0, 0.5], ["Ni", "1f", 0.5, 0.5, 0], ["Ni", "1h", 0.5, 0.5, 0.5], ["Si", "2r", 0, 0.5, 0.2568]], "relaxed_in": "r²SCAN", "starting_structure": "a calculated one from the Materials Project"}, "ground_state": {"method": "r²SCAN", "program": "dft", "energy_above_hull_meV_per_atom": 73, "magnetic_order": "antiferromagnetic"}, "notes_on_the_results": {"notes": ["It isn't an altermagnet, since a translation takes one spin's atoms to the other's, which makes the two spins' bands the same at every k-point. None of the orders that were searched is one.", "The remaining notes are on the crystal's structure and ground state.", "Another structure of this formula, one built by analogy with a form of Fe₃Co₃Si₂, in space group R3m, lies 21 meV per atom below the crystal."]}}